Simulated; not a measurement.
{"film": "Ti5Si3", "face": "Ti₅Si₃(0001)", "precursor": "TiCl4", "co_reactants": ["Si2H6"], "about": "A calculated cycle of thermal atomic layer deposition (ALD), in growth on one face of the film itself, so it says nothing of nucleation on another material. Its values are calculated, and use a measurement only where they say so. The precursor and the process may never have been tried, and volatility wasn't calculated. * marks an adsorbed species, (g) a gas and (s) a solid. Formulas show which atoms are joined, and no multiple bonds.", "caveat": "In rev-vdW-DF2's tests of this slab with Cl, CO and an adatom, a finer k-mesh than the energies' moved an energy of adsorption by up to 0.005 eV (0.2%), and more held layers by 0.08 eV (3.8%), where the percentages are of those energies' mean size. The moments lie in the slab's held underside, and the calculated crystal has none. They vary by a few μB a cell with the method and the k-mesh, at little cost in energy. r²SCAN+rVV10 would make the clean slab a stronger magnet, and 10 meV an atom lower than without spin, but that state isn't used.", "series": ["Thermal ALD on Ti₅Si₃(0001) with Si2H6, in which the metal's precursor changes", "Thermal ALD on Ti₅Si₃(0001) from TiCl4, in which the co-reactant changes", "Thermal ALD from TiCl4 and Si2H6, in which the film or its face changes"], "conditions": "TiCl4 at 10 Pa for 2 s, then Si2H6 at 100 Pa for 10 s, each followed by 5 s in vacuum.", "method": {"slab": "The slab was cut from the crystal at rev-vdW-DF2's lattice (a = 7.444, c = 5.105 Å), and is 7.7 Å thick, with its lowest 53% of atoms held and Si and Ti outermost. In rev-vdW-DF2 it had the lowest surface energy of 13 endings of 3 low-index faces that aren't polar, each in its smallest cell, at chemical potentials midway between those of the film's equilibria with its two neighbouring solids. It's a magnet in rev-vdW-DF2, with up to 0.3 μB on an atom, and the learned potentials that proposed its structures take no spin.", "dft": "Plane-wave PAW DFT in our DFT code. Each adsorbed fragment and each step was calculated alone on a slab about 11 to 14 Å wide. Learned potentials proposed poses and paths, and rev-vdW-DF2 gave the structures and the adsorbates' harmonic vibrations. r²SCAN+rVV10, optB88-vdW and RPBE are single points on those. optB88-vdW is close kin to rev-vdW-DF2, so their agreement shows little. RPBE has no dispersion, and can leave a molecule unbound on those structures, which acts as a false barrier to its landing, so its kinetics means little for bulky precursors. r²SCAN+rVV10 would make this slab a magnet, so for states with a moment it ran without spin, and rev-vdW-DF2's change with spin was added. ", "network": "The steps were listed by rule: the loss of each ligand, the scissions of small fragments, chosen transfers of H and of ligands, and the ways to volatile products. A step outside that list may be faster. A metal complex or silane that any of our cycles doses is taken only in the pose in which it lands, even where a step makes it on the face. Some have a form that is lower by 0.2 to about 2 eV, so such a step can be far too slow.", "rates": "Harmonic transition-state theory, on the adsorbates' own modes less a saddle's lowest, with those under 50 cm⁻¹ raised to that, and ideal gases with their full entropy. There's no tunnelling, and equivalent paths count once. Diffusion and a molecule's landing in its adsorbed state are assumed to have no barrier. An atom joins or leaves a solid, with no barrier, as a bare adatom. On a flat face a lone one usually lies well above the solid, so the last ligand may leave more easily at a real step or island. A metal atom can also do so with one of the face's O, as at a kink, and in a further run with one halogen. Either can give etching, which may or may not be real. Where DFT's layers of a compound film's own elements, or of Al or Zn, gather into islands, atoms also pass straight between those and the solids, which can speed etching as well as growth, though a step's values are a lone adatom's. Other atoms first have to leave theirs.", "simulation": "Our own mean-field rate equations, with 15 sites a nm² and nothing fitted to measurements, ran from the clean face for up to 100 cycles. Residues can go on building up for thousands, so even a growth that isn't marked as still changing may later fall, or stop. By-products never return, one with a metal, Si or B but no C or H leaves no faster than its vapour pressure in that functional allows (where it isn't also a reactant, and the calculated solids and 100 Pa of O2 can make it up; RPBE's is often many powers of ten above the others', and can give false etching), and the face keeps its structure. In a cycle, residues stay on top and block the face, and a solid that their chemical potentials favour is only noted. The precursor was also run by itself, on the steps that all its cycles on this face share, and once more with its metal's carbides, nitrides, oxides and phosphides free to grow and one atomic layer of the film within reach. Any carbon of its own can also become graphite, with no barrier, in a third such run, and in no other. In those three its own O, and its N except on a nitride, are crowded as its other fragments are. No other solid has a surface of its own, so the model can miss the growth of an oxide that ends a real window. The cycles ended sooner only where they repeated exactly, or were very slow to integrate. Any others are marked as still changing if their deposit varied by over 5% plus 0.005 atoms a nm² in the last 30, unless they swing. A swing's mean can depend on the time steps. The metal and each calculated compound of the film's two elements can grow, with no barrier to nucleation or to mixing, though a bare metal atom reaches a compound only through its pure solid, and one atomic layer of the earlier film can react in each cycle, or in the whole of a reactant's run by itself. Many windows rest on that depth. Si or B that nothing takes up stays adsorbed, so its dose limits itself by assumption. Bare foreign adatoms that are under 1e-20 a site name no solid, unless the face also holds islands of them, or bare carbon chains.", "crowding": "A fragment's binding weakens as in DFT's layers of it, or of one with the same two or more atoms other than H, and steeply beyond the densest, which a small cell can make too sharp for a large ligand. Any other, and NH3, is raised by the layer's spreading pressure times its van der Waals footprint, and if it's volatile by at most its binding. Any attraction in DFT's layers is left out, unless single atoms gather into islands. A gas with a calculated vapour pressure counts as volatile above 1e-4 Pa, a sharp switch that can itself start or stop the growth. Only this cycle's own layers lend their curves, so another cycle on this face may crowd the same fragment differently. A molecule that may lie on top of the layer takes almost no room, so one that evaporates slowly can pile up past a layer. A metal complex's saddle is raised as its reactants are, and any other by the mean of its two sides. There are no hydrogen bonds between unlike species, so NH3 and H2O are hindered too much. In 5678 of our rev-vdW-DF2 calculations of a fragment or a saddle in a layer of another, made after this rule was chosen, the mean rise was 0.52 eV, and 0.80 eV by this rule, whose mean error was 0.50 eV (77% of the rises' mean size). 40% of those layers were of O, CO, Cl or F, and 75% on pure metals. A full layer can jam, since a step's products need their whole size in it, which can give a false lack of growth. Growth can be very sensitive to those sizes: making one residue 7% smaller cut one cycle's a hundredfold, and giving fragments that differ only in H their own sizes, in place of one, moved some onsets by over 200 K, in several functionals alike. The model also assumes that H crowds only H, that bare metal atoms crowd only each other, that a co-reactant's own O, N, halogen, Si, B, Al or Zn species crowd only each other (but for O beside a halide or oxide precursor), and that all the rest crowd each other. In DFT's layers those groups do crowd each other. The assumption stands in for a real layer's defects and for reactions on top of it, so the groups' amounts can add up to more than a real face holds. One further run has a single group."}, "checks_against_measurements": ["This model missed our pass mark against published processes (70% of each outcome right, and temperatures within 50 K, better than guessing their median and 75% in order). So did an earlier version, whose cases guided its changes. It ran at its own doses, on flat faces, and is fitted to no case, but wasn't built blind to any. Growth counted, self-limited or not, at any temperature that the paper tried, unless one foreign solid stayed favoured. The figures are rev-vdW-DF2's. Its new cases are too few for a pass. Of 6 processes that grew the metal, it grew it in 3, but all of those are just old cases with one more dose. In 6 that grew an oxide or a nitride, it grew no metal, but nothing else either. For 7 precursors, its temperatures of decomposition were a mean 219 K from the published ones (42% of the absolute temperature; +162 K with its sign), or 120 K (23%; +40 K) if their carbon can become graphite, against 85 K for guessing their median. Many of the published ones are only upper bounds, and one is disputed. On the old cases, which are no test of the changes, it grew the metal in 19 of the 24 that did (RPBE in 4, and rev-vdW-DF2 in 2 if every adsorbate crowds every other), and wrongly in 3 of the 11 that didn't. It was off by 78 K (16%; +58 K) in 18 lowest reported temperatures of growth, against 47 K for guessing, and by 267 K (50%; +255 K) in 8 of decomposition, or 126 K (24%; +37 K) with graphite, against 86 K. Temperatures outside 50 to 650 °C count as those ends, and without graphite 9 of the 15 precursors didn't decompose below 650 °C. Most of the processes that grew the metal burn the ligands of Ru, Rh or Ir, and none confirms the model's growth from a chloride, or of a silicide or an aluminide.", "The model also missed our pass mark on published processes for Co, Cu, Ni, Pt, W and four nitrides, with no silicide or aluminide among them. They were listed beforehand, but the model was then changed after runs on closely related cycles, and a few weren't calculated. In rev-vdW-DF2 it grew the metal in 13 of 15 that did (7 if every adsorbate crowds every other, and 4 in RPBE), though two of those were only a Cu precursor's own decomposition. The count stayed at 13 until more of nitrogen's steps were added, which made it 14, but that came after these results had been seen, so the gain is no test. It grew the metal in just 2 of 12 more that had been set aside as poorer tests. It grew a conducting nitride in 2 of 10 that did, and only from 450 °C. Of 28 that gave an oxide, another nitride or nothing, it wrongly grew the conductor in 11 (4 with that crowding), and nothing in 14. With O₂ or O₃ as the only co-reactant, all 12 processes of Co, Cu, Ni and W really gave oxides, but it gave the metal in 7. It was off by a mean 122 K (23% of the absolute temperature; +89 K with its sign) in 11 lowest reported temperatures of growth, most of all on the nitrides, against 79 K for guessing their median. In 11 temperatures of decomposition, many only bounds and none on Cu or Ni, it was off by 264 K (51%; +264 K), or 135 K (26%; +84 K) with graphite, against 66 K. Those figures count as 650 °C the 2 that didn't grow below that, and the 7 that didn't decompose (1 with graphite).", "Against the tabulated enthalpies of 26 whole reactions of 12 precursors (halides, carbonyls and RuO₄), for each molecule of precursor, the mean absolute error was 1.57 eV (47% of the mean size) in rev-vdW-DF2, 1.59 (47%) in r²SCAN+rVV10, 1.94 (57%) in optB88-vdW and 1.76 (52%) in RPBE. Every one was too far uphill in every method, so the methods' spread doesn't show this error. VASP repeated three of them in all but RPBE, and was a further 0.05 to 0.36 eV uphill (2% to 13% of the error). In rev-vdW-DF2, 93 differences between them of over 0.3 eV (5.1 on average) were 15% off, and 95% had the right sign. So rev-vdW-DF2 missed our pass mark (0.5 eV and 15%). For 3 that burn two precursors' ligands, the mean absolute error was 5.53 eV (8.9% of the mean size) in rev-vdW-DF2, 4.46 (7.1%) in r²SCAN+rVV10, 5.67 (9.1%) in optB88-vdW and 4.88 (7.8%) in RPBE. So rev-vdW-DF2 missed our pass mark (the same).", "Against 15 barriers of small molecules on Ru, Rh, Ir and NiAl, derived from measurements (three are those of functionals that match molecular beams, one of them RPBE), the mean absolute error was 0.41 eV (46% of the mean size) in rev-vdW-DF2, 0.50 (55%) in r²SCAN+rVV10, 0.35 (39%) in optB88-vdW and 0.16 (18%) in RPBE. On average rev-vdW-DF2 put the 7 from the gas 0.56 eV (77%) too low, the 5 splittings on the surface 0.29 eV (31%) too low and the 3 recombinations 0.28 eV (22%) too high. In rev-vdW-DF2, 29 differences between them of over 0.2 eV (0.87 on average) were 58% off, and 86% had the right sign. So rev-vdW-DF2 missed our pass mark (0.2 eV and 25%, with differences under 50% off and 85% right in sign). RPBE met it. Trends between faces are barely tested. No measured case had a halogen, a precursor or a large ligand, or was on Mo or a silicide.", "Against 9 binding energies of H, O and small molecules on Ru, Rh and Ir, derived from measurements, the mean absolute error was 0.33 eV (29% of the mean size) in rev-vdW-DF2, 0.49 (43%) in r²SCAN+rVV10, 0.33 (29%) in optB88-vdW and 0.29 (25%) in RPBE. In rev-vdW-DF2, all of them were too strong. RPBE's error is mostly that of NH₃ and two alkanes, which it binds too weakly or not at all. In rev-vdW-DF2, 7 differences between them of over 0.2 eV (0.61 on average) were 25% off, and 100% had the right sign. So rev-vdW-DF2 missed our pass mark (0.2 eV and 25%, with differences under 50% off and 85% right in sign). Trends between faces are barely tested. No measured case had a halogen, a precursor or a large ligand, or was on Mo or a compound."], "this_network": {"fragments": 27, "steps": {"with a saddle": 27, "with no saddle on their lowest proposed path": 4, "with an estimated top": 5, "dropped, since a fragment of theirs falls apart by itself": 1}, "layers": 7}, "how_steps_are_given": "Each functional's list is the reaction energy and the barrier (electronic, in eV), and log10 of the rate constant per second at 200, 300 and 400 °C. All are for the bare face, and count from reactants that lie apart, so crowding changes them. A rate is the constant times each reactant's coverage, and a landing's is for one site at its dose's pressure. The bonds and the prefactor are rev-vdW-DF2's, and the prefactor goes with the electronic barrier at 300 °C. The lists of fastest steps rank only scissions, chosen transfers and desorption, and not additions or most other reverse steps, which may be faster.", "cycle": {"simulation": "rev-vdW-DF2's at 375 °C", "outcome": "self-limited growth, off the film's composition", "its last cycle's balance for each Ti atom, to two figures, without traces but with side reactions, which an endless supply of gas can make huge": "1.6 TiCl4(g) + 5 Si2H6(g) → TiSi2(s) + 0.59 TiCl3(g) + 0.11 SiH2Cl2(g) + 1.7 SiCl2(g) + 0.93 SiH3Cl(g) + 3 H2(g) + 5.3 SiH4(g)", "doubt": "For its gases to leave at 375 °C, the model's crowding has to weaken their binding: SiCl2's by at least 1.1 eV and TiCl3's by at least 1.8 eV. On a real face they may stay, or react in another way.", "route": "One closed route along that cycle's net flows, for one unit of TiSi2. Others run beside it, so its net reaction needn't be the balance.", "net": {"reaction": "TiCl4(g) + 4 Si2H6(g) → TiSi2(s) + 2 SiCl2(g) + 4 H2(g) + 4 SiH4(g)", "electronic energy, and free energy at 200, 300 and 400 °C with each gas at 1 bar, in eV": {"rev-vdW-DF2": [1.88, -1.03, -1.57, -2.1], "r²SCAN+rVV10": [2.69, -0.22, -0.76, -1.3], "optB88-vdW": [2.35, -0.56, -1.1, -1.64], "RPBE": [2.46, -0.45, -0.99, -1.53]}, "agreement": "The functionals agree on the sign at 300 °C, where they differ by up to 0.81 eV, or 73% of its mean size.", "by_other_methods": {"about": "Enthalpy at 298 K, partly from measurement. The gases and the solid's free atoms are in each method, in Gaussians, with rev-vdW-DF2's vibrations. The atoms condense by their elements' measured enthalpies of sublimation (CRC Handbook, 2000), and a compound forms from its elements in rev-vdW-DF2. It has no spin–orbit coupling, whose lowering of a heavy atom would put deposition further downhill. No rate or simulation uses it. Against the tabulated enthalpies of 12 reductions of gaseous halides and oxides by H₂, the mean absolute error was 0.46 eV (20% of the mean size) in ωB97M-V, 0.55 (23%) in ωB97M(2) and 0.35 (15%) in CCSD(T). So ωB97M-V missed our pass mark (0.5 eV and 15%). On the 26 reactions by which the slabs' methods were checked, the mean absolute error was 0.72 eV (21% of the mean size) in ωB97M-V, 0.85 (25%) in ωB97M(2) and 0.32 (9.4%) in CCSD(T). On the 3 that burn ligands, the mean absolute error was 1.68 eV (2.7% of the mean size) in ωB97M-V, 1.68 (2.7%) in ωB97M(2) and 0.32 (2.1%) in CCSD(T) (on the 1 that gave a value). No scored case had Rh or Ir.", "enthalpy_at_25_°C_eV": {"CCSD(T)": 1.27, "ωB97M-V": 0.62, "ωB97M(2)": 1.17}}}, "doses": [{"dose": "TiCl4", "sum": "TiCl4(g) + 4 Si* → TiSi2(s) + 2 SiCl2(g)", "steps": [{"step": "TiCl4(g) → TiCl4*", "rev-vdW-DF2": [-2.75, 0.0, 3.8, 3.7, 3.7], "r²SCAN+rVV10": [-2.92, 0.0, 3.8, 3.7, 3.7], "optB88-vdW": [-2.77, 0.0, 3.8, 3.7, 3.7], "RPBE": [-1.37, 0.0, 3.8, 3.7, 3.7]}, {"step": "TiCl4* → TiCl3* + Cl*, with no saddle by assumption", "note": "Many starts of TiCl4* fell apart as they relaxed on the learned potential PET-MAD, so the simulation lets it split and rejoin with no saddle, beside any path that has one. DFT didn't test that.", "reaction_energy_eV": {"rev-vdW-DF2": -2.29, "r²SCAN+rVV10": -2.37, "optB88-vdW": -2.17, "RPBE": -1.97}}, {"step": "TiCl3* → TiCl2* + Cl*", "rev-vdW-DF2": [-0.57, 0.37, 8.7, 9.4, 9.8], "r²SCAN+rVV10": [-0.56, 0.42, 8.2, 8.9, 9.5], "optB88-vdW": [-0.53, 0.37, 8.7, 9.4, 9.8], "RPBE": [-0.45, 0.43, 8.0, 8.8, 9.4], "bonds_at_the_saddle": "Ti–Cl 2.91 Å", "log10_prefactor": 12.6}, {"step": "TiCl2* → TiCl* + Cl*", "rev-vdW-DF2": [-0.51, 0.35, 9.0, 9.6, 10.1], "r²SCAN+rVV10": [-0.51, 0.39, 8.6, 9.3, 9.8], "optB88-vdW": [-0.47, 0.33, 9.1, 9.7, 10.2], "RPBE": [-0.37, 0.38, 8.7, 9.4, 9.8], "bonds_at_the_saddle": "Ti–Cl 2.83 Å", "log10_prefactor": 12.7}, {"step": "TiCl* → Ti* + Cl*", "rev-vdW-DF2": [-0.4, 0.46, 7.8, 8.6, 9.2], "r²SCAN+rVV10": [-0.39, 0.51, 7.3, 8.2, 8.9], "optB88-vdW": [-0.36, 0.46, 7.8, 8.6, 9.2], "RPBE": [-0.2, 0.54, 7.0, 8.0, 8.7], "bonds_at_the_saddle": "Ti–Cl 2.94 Å", "log10_prefactor": 12.7}, {"step": "Cl* + Si* → SiCl*", "times": "2", "rev-vdW-DF2": [1.47, 1.53, -2.9, -0.1, 1.9], "r²SCAN+rVV10": [1.6, 1.68, -4.5, -1.4, 0.8], "optB88-vdW": [1.46, 1.49, -2.5, 0.3, 2.2], "RPBE": [1.27, 1.33, -0.8, 1.6, 3.4], "bonds_at_the_saddle": "Si–Cl 2.59 Å", "log10_prefactor": 13.3}, {"step": "SiCl* + Cl* → SiCl2*", "times": "2", "rev-vdW-DF2": [0.86, 1.5, -3.2, -0.4, 1.5], "r²SCAN+rVV10": [0.87, 1.5, -3.3, -0.5, 1.5], "optB88-vdW": [0.82, 1.42, -2.3, 0.3, 2.1], "RPBE": [0.66, 1.11, 0.9, 3.0, 4.5], "bonds_at_the_saddle": "Si–Cl 3.13 Å", "log10_prefactor": 12.7}, {"step": "SiCl2* → SiCl2(g)", "times": "2", "rev-vdW-DF2": [3.59, 3.59, -19.8, -13.3, -8.8], "r²SCAN+rVV10": [3.9, 3.9, -23.1, -16.0, -11.1], "optB88-vdW": [3.53, 3.53, -19.1, -12.8, -8.3], "RPBE": [2.58, 2.58, -9.0, -4.4, -1.2], "log10_prefactor": 18.3}, {"step": "Ti* → Ti(s)", "reaction_energy_eV": {"rev-vdW-DF2": 0.0, "r²SCAN+rVV10": -0.03, "optB88-vdW": -0.03, "RPBE": 0.03}}, {"step": "1/2 Ti(s) + Si* → 1/2 TiSi2(s)", "times": "2", "reaction_energy_eV": {"rev-vdW-DF2": -0.57, "r²SCAN+rVV10": -0.64, "optB88-vdW": -0.48, "RPBE": -0.68}}]}, {"dose": "Si2H6", "sum": "4 Si2H6(g) → 4 H2(g) + 4 SiH4(g) + 4 Si*", "steps": [{"step": "Si2H6(g) → Si2H6*", "times": "4", "rev-vdW-DF2": [-2.52, 0.0, 5.0, 5.0, 4.9], "r²SCAN+rVV10": [-2.66, 0.0, 5.0, 5.0, 4.9], "optB88-vdW": [-2.42, 0.0, 5.0, 5.0, 4.9], "RPBE": [-1.68, 0.0, 5.0, 5.0, 4.9]}, {"step": "Si2H6* → SiH3SiH2* + H*, with no saddle by assumption", "times": "4", "note": "Many starts of Si2H6* fell apart as they relaxed on the learned potential PET-MAD, so the simulation lets it split and rejoin with no saddle, beside any path that has one. DFT didn't test that.", "reaction_energy_eV": {"rev-vdW-DF2": -1.43, "r²SCAN+rVV10": -1.51, "optB88-vdW": -1.38, "RPBE": -1.13}}, {"step": "SiH3SiH2* → SiH2* + SiH3*", "times": "4", "rev-vdW-DF2": [-1.0, 0.58, 7.2, 8.2, 8.9], "r²SCAN+rVV10": [-1.01, 0.65, 6.4, 7.6, 8.4], "optB88-vdW": [-0.93, 0.6, 7.0, 8.0, 8.8], "RPBE": [-0.76, 0.66, 6.3, 7.5, 8.3], "bonds_at_the_saddle": "Si–Si 4.28 Å", "log10_prefactor": 13.3}, {"step": "SiH2* → SiH* + H*", "times": "4", "rev-vdW-DF2": [-0.86, 0.38, 9.8, 10.5, 10.9], "r²SCAN+rVV10": [-0.9, 0.35, 10.1, 10.7, 11.1], "optB88-vdW": [-0.84, 0.41, 9.5, 10.2, 10.7], "RPBE": [-0.8, 0.33, 10.3, 10.9, 11.3], "bonds_at_the_saddle": "Si–H 2.12 Å", "log10_prefactor": 13.8}, {"step": "SiH* → Si* + H*", "times": "4", "rev-vdW-DF2": [-0.9, 0.25, 10.6, 11.0, 11.3], "r²SCAN+rVV10": [-0.99, 0.23, 10.7, 11.1, 11.4], "optB88-vdW": [-0.88, 0.27, 10.3, 10.7, 11.1], "RPBE": [-0.83, 0.26, 10.5, 10.9, 11.2], "bonds_at_the_saddle": "Si–H 2.11 Å", "log10_prefactor": 13.2}, {"step": "SiH3* + H* → SiH4*, with no saddle by assumption", "times": "4", "note": "Many starts of SiH4* fell apart as they relaxed on the learned potential PET-MAD, so the simulation lets it split and rejoin with no saddle, beside any path that has one. DFT didn't test that.", "reaction_energy_eV": {"rev-vdW-DF2": 1.04, "r²SCAN+rVV10": 1.08, "optB88-vdW": 1.04, "RPBE": 0.99}}, {"step": "SiH4* → SiH4(g)", "times": "4", "rev-vdW-DF2": [2.4, 2.4, -8.9, -4.5, -1.4], "r²SCAN+rVV10": [2.57, 2.57, -10.7, -6.0, -2.7], "optB88-vdW": [2.27, 2.27, -7.5, -3.3, -0.4], "RPBE": [1.66, 1.66, -0.9, 2.1, 4.2], "log10_prefactor": 16.6}, {"step": "2 H* → H2*", "times": "4", "rev-vdW-DF2": [2.3, 2.41, -12.1, -7.6, -4.4], "r²SCAN+rVV10": [2.49, 2.59, -14.1, -9.2, -5.8], "optB88-vdW": [2.28, 2.4, -12.1, -7.5, -4.4], "RPBE": [2.16, 2.29, -10.9, -6.5, -3.5], "bonds_at_the_saddle": "H–H 0.84 Å", "log10_prefactor": 13.6}, {"step": "H2* → H2(g)", "times": "4", "rev-vdW-DF2": [0.38, 0.38, 10.9, 11.4, 11.8], "r²SCAN+rVV10": [0.42, 0.42, 10.5, 11.1, 11.5], "optB88-vdW": [0.36, 0.36, 11.2, 11.7, 12.0], "RPBE": [0.17, 0.17, 13.0, 13.1, 13.1], "log10_prefactor": 14.8}]}]}, "competing_reactions": {"fastest_steps_of_each_reactant_and_ligand": {"TiCl4*": [{"step": "TiCl4* → TiCl3* + Cl*", "rev-vdW-DF2": [-2.29, 0.05, 12.1, 12.1, 12.2], "r²SCAN+rVV10": [-2.37, 0.09, 11.6, 11.8, 11.9], "optB88-vdW": [-2.17, 0.1, 11.5, 11.6, 11.8], "RPBE": [-1.97, 0.12, 11.3, 11.6, 11.7], "bonds_at_the_saddle": "Ti–Cl 2.54 Å", "log10_prefactor": 12.6}, {"step": "TiCl4* + Si* → TiCl3* + SiCl*", "note": "Its top isn't a converged saddle, but is held where a learned potential's was.", "rev-vdW-DF2": [-0.82, 0.6, 6.6, 7.7, 8.5], "r²SCAN+rVV10": [-0.77, 0.75, 5.0, 6.4, 7.3], "optB88-vdW": [-0.72, 0.67, 5.8, 7.1, 8.0], "RPBE": [-0.7, 0.71, 5.5, 6.8, 7.7], "log10_prefactor": 13.0}, {"step": "TiCl4* + SiH3* → TiCl3* + SiH3Cl*", "rev-vdW-DF2": [-0.76, 0.63, 6.0, 7.2, 8.0], "r²SCAN+rVV10": [-0.8, 0.68, 5.5, 6.8, 7.7], "optB88-vdW": [-0.66, 0.65, 5.8, 7.0, 7.9], "RPBE": [-0.63, 0.81, 4.1, 5.6, 6.7], "bonds_at_the_saddle": "Ti–Cl 3.75 Å, Cl–Si 2.47 Å", "log10_prefactor": 12.8}, {"step": "TiCl4* → TiCl4(g)", "rev-vdW-DF2": [2.75, 2.75, -11.5, -6.6, -3.2], "r²SCAN+rVV10": [2.92, 2.92, -13.4, -8.1, -4.5], "optB88-vdW": [2.77, 2.77, -11.8, -6.8, -3.4], "RPBE": [1.37, 1.37, 3.1, 5.5, 7.1], "log10_prefactor": 17.6}], "Si2H6*": [{"step": "Si2H6* → SiH3SiH2* + H*, with no saddle by assumption", "values": "as above"}, {"step": "Si2H6* → 2 SiH3*", "note": "Its lowest proposed path had no saddle. Any further barrier is the height of a pose on that path over the lowest one.", "rev-vdW-DF2": [-1.79, 0.0, 11.9, 11.8, 11.7], "r²SCAN+rVV10": [-1.86, 0.0, 11.6, 11.5, 11.4], "optB88-vdW": [-1.7, 0.01, 10.9, 10.9, 11.0], "RPBE": [-1.4, 0.29, 7.8, 8.4, 8.8], "log10_prefactor": 11.8}, {"step": "Si2H6* → SiH3SiH2* + H*", "rev-vdW-DF2": [-1.43, 0.27, 10.4, 10.9, 11.2], "r²SCAN+rVV10": [-1.51, 0.29, 10.1, 10.7, 11.0], "optB88-vdW": [-1.38, 0.29, 10.2, 10.7, 11.0], "RPBE": [-1.13, 0.31, 9.9, 10.5, 10.9], "bonds_at_the_saddle": "Si–H 1.96 Å", "log10_prefactor": 13.2}, {"step": "Si2H6* → Si2H6(g)", "rev-vdW-DF2": [2.52, 2.52, -10.0, -5.3, -2.1], "r²SCAN+rVV10": [2.66, 2.66, -11.4, -6.5, -3.1], "optB88-vdW": [2.42, 2.42, -8.9, -4.4, -1.3], "RPBE": [1.68, 1.68, -1.0, 2.1, 4.2], "log10_prefactor": 16.9}]}, "the_precursor_alone": {"about": "One dose and purge of the precursor on the clean face at 400 °C, in rev-vdW-DF2's simulation.", "gases_given_off_less_taken_up_per_nm2": {"TiCl3(g)": 21, "TiCl4(g)": -18}, "left_on_each_nm2": {"TiCl3*": 2.9, "SiCl2*": 1.3, "Si*": 0.49, "Cl*": 0.051}, "doubt": "For its gases to leave at 400 °C, the model's crowding has to weaken their binding: TiCl3's by at least 1.8 eV. On a real face they may stay, or react in another way.", "one_of_its_routes": "1/21 Ti5Si3(s) + TiCl4(g) → 26/21 TiCl3(g) + 1/7 SiCl2*", "steps": [{"step": "TiCl4(g) → TiCl4*", "values": "as above"}, {"step": "TiCl4* → TiCl3* + Cl*, with no saddle by assumption", "values": "as above"}, {"step": "TiCl3* → TiCl3(g)", "times": "26/21", "rev-vdW-DF2": [4.34, 4.34, -27.5, -19.6, -14.1], "r²SCAN+rVV10": [4.35, 4.35, -27.6, -19.7, -14.2], "optB88-vdW": [4.25, 4.25, -26.5, -18.8, -13.4], "RPBE": [2.93, 2.93, -12.5, -7.3, -3.6], "log10_prefactor": 18.5}, {"step": "TiCl2* + Cl* → TiCl3*", "times": "5/21", "rev-vdW-DF2": [0.57, 0.94, 3.1, 4.8, 6.0], "r²SCAN+rVV10": [0.56, 0.98, 2.7, 4.5, 5.8], "optB88-vdW": [0.53, 0.9, 3.5, 5.2, 6.4], "RPBE": [0.45, 0.88, 3.7, 5.4, 6.5], "bonds_at_the_saddle": "Ti–Cl 2.91 Å", "log10_prefactor": 13.1}, {"step": "SiCl* + Cl* → SiCl2*", "times": "1/7", "values": "as above"}, {"step": "1/2 TiSi2(s) → 1/2 Ti(s) + Si*", "times": "10/21", "reaction_energy_eV": {"rev-vdW-DF2": 0.57, "r²SCAN+rVV10": 0.64, "optB88-vdW": 0.48, "RPBE": 0.68}}, {"step": "Ti(s) → Ti*", "times": "5/21", "reaction_energy_eV": {"rev-vdW-DF2": 0.0, "r²SCAN+rVV10": 0.03, "optB88-vdW": 0.03, "RPBE": -0.03}}, {"step": "Ti* + Cl* → TiCl*", "times": "5/21", "rev-vdW-DF2": [0.4, 0.86, 4.0, 5.6, 6.7], "r²SCAN+rVV10": [0.39, 0.9, 3.6, 5.3, 6.5], "optB88-vdW": [0.36, 0.82, 4.5, 6.0, 7.1], "RPBE": [0.2, 0.74, 5.3, 6.7, 7.6], "bonds_at_the_saddle": "Ti–Cl 2.94 Å", "log10_prefactor": 13.2}, {"step": "TiCl* + Cl* → TiCl2*", "times": "5/21", "rev-vdW-DF2": [0.51, 0.85, 4.0, 5.6, 6.7], "r²SCAN+rVV10": [0.51, 0.89, 3.6, 5.3, 6.4], "optB88-vdW": [0.47, 0.8, 4.6, 6.1, 7.1], "RPBE": [0.37, 0.74, 5.2, 6.6, 7.5], "bonds_at_the_saddle": "Ti–Cl 2.83 Å", "log10_prefactor": 13.1}, {"step": "Cl* + Si* → SiCl*", "times": "1/7", "values": "as above"}, {"step": "1/7 Ti5Si3(s) + Si* → 5/7 TiSi2(s)", "times": "1/3", "reaction_energy_eV": {"rev-vdW-DF2": -0.04, "r²SCAN+rVV10": -0.05, "optB88-vdW": 0.05, "RPBE": -0.16}}]}, "by_thermodynamics": {"about": "Each reactant's most favourable overall reaction by itself or with the film, whatever its rate, among the calculated solids and this network's gases, by rev-vdW-DF2's free energy at 300 °C.", "TiCl4": {"reaction": "4/5 Ti5Si3(s) + TiCl4(g) → 3/5 Ti5Si4(s) + 2 TiCl2(s)", "electronic energy, and free energy at 200, 300 and 400 °C with each gas at 1 bar, in eV": {"rev-vdW-DF2": [-1.48, -0.27, -0.03, 0.2], "r²SCAN+rVV10": [-1.61, -0.4, -0.16, 0.07], "optB88-vdW": [-1.72, -0.5, -0.27, -0.03], "RPBE": [0.61, 1.83, 2.06, 2.3]}, "agreement": "The functionals disagree on the sign at 300 °C, where they differ by up to 2.33 eV, or 370% of its mean size."}, "Si2H6": {"reaction": "22/5 Ti5Si3(s) + Si2H6(g) → 19/5 Ti5Si4(s) + 3 TiH2(s)", "electronic energy, and free energy at 200, 300 and 400 °C with each gas at 1 bar, in eV": {"rev-vdW-DF2": [-5.29, -3.89, -3.62, -3.34], "r²SCAN+rVV10": [-5.41, -4.01, -3.74, -3.46], "optB88-vdW": [-5.2, -3.79, -3.52, -3.24], "RPBE": [-3.44, -2.04, -1.76, -1.49]}, "agreement": "The functionals agree on the sign at 300 °C, where they differ by up to 1.98 eV, or 63% of its mean size."}}, "decomposition_in_the_gas": {"method": "Single points in Gaussian bases in our DFT code, on PBE0-D3(BJ) structures, for the single steps that a search with the learned potential OrbMol-v2 found likeliest. Saddles have transition-state theory's rates, and bonds that break without one a ceiling, from rejoining at every collision. The rates are for 10 Pa of the vapour in 100 Pa of N2, and are forward ones alone, so less is lost where the products rejoin. Surfaces, chains and routes of several steps aren't counted, and can be far faster. Against 5 measured rates of silanes' and aluminium alkyls' eliminations at high pressure, the rates were off by a mean factor of 18.1 in ωB97M-V, 19.8 in PBE0-D3(BJ) and 86.0 in r²SCAN-D4. As free-energy barriers, in ωB97M-V, 8 differences between them of over 0.2 eV (0.68 on average) were 29% off, and 100% had the right sign. So ωB97M-V missed our pass mark (tenfold, with differences under 50% off and 85% right in sign). No transition metal's rate was checked, nor the slowing at low pressure. These rates aren't in the simulation.", "TiCl4": {"fastest_at_400_°C": "TiCl4 → TiCl3 + Cl", "log10 of a ceiling on the calculated channels' forward rate per second at 200, 300 and 400 °C": {"ωB97M-V": [-22.1, -15.8, -11.4], "PBE0-D3(BJ)": [-23.9, -17.2, -12.6], "r²SCAN-D4": [-27.6, -20.2, -15.1], "ωB97M(2)": [-24.8, -17.9, -13.2], "CCSD(T)": [-24.4, -17.6, -13.0]}}, "Si2H6": {"fastest_at_400_°C": "Si2H6 → SiH4 + SiH2", "doubts": ["Some of these results are doubtful; see the notes after them."], "log10 of the calculated channels' forward rate per second at 200, 300 and 400 °C": {"ωB97M-V": [-7.6, -3.8, -1.2], "PBE0-D3(BJ)": [-9.8, -5.4, -2.5], "r²SCAN-D4": [-9.9, -5.5, -2.6], "ωB97M(2)": [-8.0, -4.1, -1.5], "CCSD(T)": [-8.0, -4.1, -1.5]}, "notes_on_the_results": {"doubts": ["This molecule is one of the check's. At 327 °C and high pressure, ωB97M-V's rate for single molecules is 25 times too fast."]}}}}, "simulated_growth": {"about": "Simulated every 25 °C. Growth is the metal's atoms a nm² in the last cycle, and counts from 0.15. It's unlimited, as in chemical vapour deposition, if it's over 30 or if a dose of the precursor by itself still deposits over a quarter as much after 200 to 1,900 s of it, on the shared steps, which lack any traps or routes that this cycle's add. That deposit may then still be changing, by tenfold or more. What one reactant deposits otherwise is named at about that share, and etching is a net loss of the metal. Such rates assume an endless supply of gas. Self-limited growth needn't be saturated, since the cycle may clear the residues that stop a reactant by itself. A window is where growth is self-limited, the metal's share of the deposit is within 9 at.% of the film's, the precursor doesn't go on depositing with its residues, and no foreign solid is named. One is named only if it's favoured at the end of every dose (in unlimited growth, of the precursor's), among the elements and the incomplete set of compounds, nearly all binary, that were calculated. The face also has to hold over one atom a nm² of each of its foreign elements, even if only in whole ligands, so a solid may be favoured within a window too. Of several, the one that gains most for each of its atoms is named, though another may be more stable. Wherever growth passed those tests as self-limited, up to five cycles were also run with the precursor's dose 100 times as long, and likewise with that of any co-reactant with Al or Zn. The precursor's part of a deposit is its metal, and that co-reactant's is all the rest. Unless that part was then under 4.5 atoms a nm², or under 7.5 times the usual growth, whole runs followed with the dose 10 and 100 times as long, and one that swings gives its mean. A rise from one length to the next is steep if each usual dose's length adds over 0.15 atoms a nm², and over a quarter of the usual growth. Growth doesn't count as self-limited where that part passes 45 atoms a nm² (80 for the precursor on a metal, with a co-reactant of Si or B, or with one of Al or Zn where the precursor alone deposits under 0.15) with or after a steep rise, even if it then levels off. Where the hundredfold dose gave under 45, but over 13.5 and over 22.5 times the usual growth, a dose 1,000 times as long was run too, which counts only if its own rise is steep. All those runs start from the clean face, which a longer dose can poison sooner, so a rise can be missed. The amounts are given up to 400 °C, and not for the further runs. All four functionals put every checked deposition from a halide, a carbonyl or RuO4 too far uphill, by about half of its enthalpy's mean size, so a lack of growth, or etching, may be false even where they agree.", "doubt": "TiCl3 leaves as fast as its vapour pressure in the model allows at 200 to 225 °C in r²SCAN+rVV10. That rate is an upper bound, and the pressure can be several powers of ten off, so any etching, onset or end of growth there is unsure. Up to 400 °C the film is etched as TiCl3 in only some functionals (325 to 400 °C in RPBE), so that may be their error.", "rev-vdW-DF2": {"outcomes": {"50 to 75 °C": "no growth of Ti5Si3, with solid TiCl3 favoured", "100 to 300 °C": "no growth of Ti5Si3", "325 to 500 °C": "self-limited growth, off the film's composition", "525 °C": "etching", "550 to 650 °C": "etching; a dose converts or removes nearly all of the main solid within reach, so the amounts may depend on that assumed depth"}, "°C": [100, 150, 200, 250, 300, 350, 400], "Ti in a cycle": [0, 0, 0.013, 0.068, 0.13, 0.83, 2.0], "Si in a cycle": [0, 0, 0.026, 0.27, 1.6, 4.0], "Ti from the precursor alone": [0, 0, 0, -0.013, -0.02, "etches all within reach", "etches all within reach"], "still_changing_in_the_last_cycle": "125 °C", "earlier_cycles_that_did_grow_where_the_last_doesn't,_if_ten_or_more": {"225 °C": 10}, "at_300_°C_where_the_cycles_give_no_growth": {"left_on_each_nm2": {"Si*": 17, "TiCl3*": 2.8, "H*": 2.8, "Cl*": 0.15}, "most_limiting_step": "TiCl* → Ti* + Cl*, in the dose and purge of TiCl4. Its barrier on the bare face is 0.46 eV. Made ten times faster both ways, it raises the growth a few cycles later from 0.13 to 0.31, the most of 11 tried that pile up no residue. Over the last 20 of 200 more cycles the mean growth is 0.31 with that haste, and 0.13 without. It makes a bare adatom, which real growth may not need."}}, "r²SCAN+rVV10": {"°C": [100, 150, 200, 250, 300, 350, 400], "Ti in a cycle": [0, 0, 0], "Si in a cycle": [0, 0.012, 0], "Ti from the precursor alone": [0, 0, 0, -0.02, "etches all within reach", "etches all within reach"], "still_changing_in_the_last_cycle": "150, 200 and 250 °C", "earlier_cycles_that_did_grow_where_the_last_doesn't,_if_ten_or_more": {"250 °C": 11, "275 °C": 16}, "at_350_°C_where_the_cycles_give_no_growth": {"left_on_each_nm2": {"Si*": 17, "TiCl3*": 2.7, "H*": 2.5, "Cl*": 0.24}, "most_limiting_step": "TiCl* → Ti* + Cl*, in the dose and purge of Si2H6. Its barrier on the bare face is 0.51 eV. Made ten times faster both ways, it raises the growth a few cycles later from 0.14 to 0.49, the most of 15 tried that pile up no residue. Over the last 20 of 200 more cycles the mean growth is 0.49 with that haste, and 0.14 without. It makes a bare adatom, which real growth may not need."}}, "optB88-vdW": {"outcomes": {"50 to 100 °C": "no growth of Ti5Si3, with solid TiCl3 favoured", "125 to 275 °C": "no growth of Ti5Si3", "300 to 475 °C": "self-limited growth, off the film's composition", "500 to 650 °C": "etching; a dose converts or removes nearly all of the main solid within reach, so the amounts may depend on that assumed depth"}, "°C": [100, 150, 200, 250, 300, 350, 400], "Ti in a cycle": [0, 0, 0.0072, 0.0065, 0.15, 1.1, 2.1], "Si in a cycle": [0, 0, 0.015, 0.013, 0.31, 2.1, 4.2], "Ti from the precursor alone": [0, 0, 0, -0.046, -0.039, "etches all within reach", "etches all within reach"], "still_changing_in_the_last_cycle": "125 and 200 to 225 °C", "earlier_cycles_that_did_grow_where_the_last_doesn't,_if_ten_or_more": {"225 °C": 16}, "at_275_°C_where_the_cycles_give_no_growth": {"left_on_each_nm2": {"Si*": 17, "H*": 3.1, "TiCl3*": 2.9, "Cl*": 0.063}, "most_limiting_step": "TiCl* → Ti* + Cl*, in the dose and purge of TiCl4. Its barrier on the bare face is 0.46 eV. Made ten times faster both ways, it raises the growth a few cycles later from 0.076 to 0.26, the most of 13 tried that pile up no residue. Over the last 20 of 200 more cycles the mean growth is 0.27 with that haste, and 0.076 without. It makes a bare adatom, which real growth may not need."}}, "RPBE": {"outcomes": {"50 to 125 °C": "no growth of Ti5Si3", "150 to 275 °C": "self-limited growth, off the film's composition", "300 °C": "no growth of Ti5Si3", "325 to 350 °C": "etching", "375 to 650 °C": "etching; a dose converts or removes nearly all of the main solid within reach, so the amounts may depend on that assumed depth"}, "°C": [100, 150, 200, 250, 300, 350, 400], "Ti in a cycle": [0, 0.18, 1.1, 0.42, 0.086, -1.7, -9.4], "Si in a cycle": [0.0053, 0.36, 2.1, 0.84, 0.17, -1.0, -5.6], "Ti from the precursor alone": [0, 0, -0.03, "etches all within reach", "etches all within reach", "etches all within reach", "etches all within reach"], "still_changing_in_the_last_cycle": "125 °C", "at_125_°C_where_the_cycles_give_no_growth": {"left_on_each_nm2": {"Si*": 16, "H*": 2.9, "TiCl3*": 2.8, "SiH*": 0.44}, "most_limiting_step": "TiCl* → Ti* + Cl*, in the dose and purge of Si2H6. Its barrier on the bare face is 0.54 eV. Made ten times faster both ways, it raises the growth a few cycles later from 0.01 to 0.026, the most of 9 tried that pile up no residue. Over the last 20 of 200 more cycles the mean growth is 0.025 with that haste, and 0.012 without. It makes a bare adatom, which real growth may not need."}}, "rev-vdW-DF2, if every adsorbate crowds every other": {"50 to 400 °C": "no growth of Ti5Si3", "425 to 525 °C": "self-limited growth, off the film's composition", "550 to 650 °C": "etching; a dose converts or removes nearly all of the main solid within reach, so the amounts may depend on that assumed depth"}, "rev-vdW-DF2, if a metal atom can join or leave the film with one halogen, as at a kink": {"50 °C": "no growth of Ti5Si3, with solid TiCl3 favoured", "75 to 200 °C": "no growth of Ti5Si3", "225 to 500 °C": "self-limited growth, off the film's composition", "525 °C": "etching", "550 to 650 °C": "etching; a dose converts or removes nearly all of the main solid within reach, so the amounts may depend on that assumed depth"}}, "one_simulated_cycle": {"about": "Cycle 7 of rev-vdW-DF2's simulation at 375 °C, on each nm². Only the largest amounts are given.", "doses": [{"dose": "TiCl4", "gases_given_off_less_taken_up": {"TiCl4(g)": -2.8, "SiCl2(g)": 2.0, "TiCl3(g)": 0.89}, "left_after_its_purge": {"Si*": 12, "TiCl3*": 2.2, "H*": 2.1, "SiCl2*": 0.92, "Cl*": 0.71}, "change_in_solids": {"TiSi2(s)": 0.53, "TiSi(s)": 0.028}}, {"dose": "Si2H6", "gases_given_off_less_taken_up": {"SiH4(g)": 8.1, "Si2H6(g)": -7.7, "H2(g)": 4.5, "SiH3Cl(g)": 1.4, "SiCl2(g)": 0.59, "TiCl4(g)": 0.41, "SiH2Cl2(g)": 0.16}, "left_after_its_purge": {"Si*": 16, "H*": 2.1, "Cl*": 2.0, "TiCl3*": 0.87}, "change_in_solids": {"TiSi2(s)": 0.99, "TiSi(s)": -0.026}}]}, "simulated_window_up_to_400_°C": {"rev-vdW-DF2": "none", "r²SCAN+rVV10": "none", "optB88-vdW": "none", "RPBE": "none", "agreement": "No functional has one.", "rev-vdW-DF2, if every adsorbate crowds every other": "none", "rev-vdW-DF2, if a metal atom can join or leave the film with one halogen, as at a kink": "none", "self-limited growth, without the window's other conditions": {"rev-vdW-DF2": "325 to 400 °C", "r²SCAN+rVV10": "375 to 400 °C", "optB88-vdW": "300 to 400 °C", "RPBE": "150 to 275 °C"}}}